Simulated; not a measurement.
{"formula": "AgCuAl2S4", "space_group": "I-42m", "property": "point defect", "of": {"defect": "Cu on Al's site"}, "method": {"name": "HSE06 supercell at one k-point, with the atoms held where r²SCAN left them after a search in PBEsol, and corrected for its size", "program": "VASP 6.6.1, with our DFT code for the band gap and the permittivities, and pydefect 0.10.1 for the correction"}, "notes": ["Charges from +2 to −4 were calculated, in a supercell of 48 atoms whose images lie 10.1 Å apart. There, at one mean-value k-point, away from Γ, VASP relaxed 25 defect structures with PBEsol, and then, with r²SCAN, the best at each charge that the defect held. A relaxation stops, often at its first step in the second functional, once it is predicted to gain under 4 meV more in the first or 8 meV in the second, and that gain is counted. One that runs out of steps may have up to 50 meV left. The size correction (after Kumagai and Oba) uses a static permittivity of 7.4 to 7.9 by axis.", "Where Cu has a partly filled d or f shell, its levels are less sure, since its structures and spins come from semilocal functionals, and a hybrid too can misplace such a shell.", "Each charge's spin was chosen at a k-point that splits degenerate levels, and in PBEsol unless another came close there, so a higher one may be the true one. Only the nearest neighbours are listed, so longer bonds may be left out.", "The remaining notes are on the crystal's structure and ground state.", "r²SCAN puts Cu's and Ag's filled d levels too high, so such a compound's gap is typically 0.6 to 1.1 eV too narrow, and can close."], "caution": "Some of these results are doubtful; see the notes after them.", "structure": {"cell": {"a": 5.307, "c": 11.192}, "sites": [["Ag", "2a", 0, 0, 0], ["Cu", "2b", 0, 0, 0.5], ["Al", "4d", 0, 0.5, 0.25], ["S", "8i", 0.2329, 0.2329, 0.3651]], "relaxed_in": "r²SCAN", "starting_structure": "a calculated one from the Alexandria database"}, "values": {"host_band_gap_eV": 2.58, "stable_charges": [0, -1, -2], "transition_levels": [{"charges": "0/-1", "above_valence_band_eV": null, "below_conduction_band_eV": null}, {"charges": "-1/-2", "above_valence_band_eV": 1.32, "below_conduction_band_eV": 1.26}]}, "ground_state": {"method": "r²SCAN", "program": "our DFT code", "energy_above_hull_meV_per_atom": 39, "magnetic_order": "none"}, "notes_on_the_results": {"notes": ["VASP then ran HSE06 on six of the defect's structures and on the perfect cell, with the atoms held. Those are the states that were stable in r²SCAN or might become so, with any other spin that lay lowest in PBEsol but that neither of the two could hold, and the hybrid hasn't tested any other charge. The valence-band top is the perfect cell's highest level, moved by r²SCAN's step from its k-point to the true top, and the gap of 2.6 eV is HSE06's by our DFT code.", "A carrier is widely spread in the hybrid. In so small a cell its exchange with itself and the size correction then make its level too deep, so that isn't settled. In our tests such acceptors came out 0.15 to 0.35 eV deeper than measured.", "As the Fermi level rises through the gap, the defect's charge goes from 0 to −1, then −2. (0/−1) isn't settled, and came out 0.44 eV above the valence-band top and 2.14 eV below the conduction-band bottom. (−1/−2) lies 1.32 eV above the valence-band top and 1.26 eV below the conduction-band bottom. No positive state was found to be stable in the gap (though the crossing (+1/0) lies only 0.02 eV inside the valence band).", "Counting from the valence-band top, the study from r²SCAN's energies, in the same gap, has (+2/0) at 0.19 eV; (0/−1) at 0.31 eV; (−1/−2) at 1.59 eV.", "At a charge of −2, it has 4 S at 2.32 Å, where Al had 4 S at 2.28 Å. At a charge of −1, with one unpaired electron and 50% of the atoms' spin on one Cu, it has 4 S at 2.32 Å, where Al had 4 S at 2.28 Å. At a charge of 0, with two unpaired electrons, it has 4 S at 2.30 Å, where Al had 4 S at 2.28 Å.", "At a charge of 0 a carrier has a wide orbital, which in so small a cell gains up to 0.14 eV too much by exchange with itself, so it may be bound that much less.", "HSE06 often makes so wide a gap too narrow, by a few tenths of an eV or, in the widest, by over 2 eV, so levels may lie further from one edge or both than is given, and one just inside the true gap may be missed."], "on_the_method": {"known_error": "This sort of defect wasn't checked systematically, but donors' levels deeper than 0.1 eV were 0.3 eV from measured ones on average, and anion vacancies' 0.5 eV."}}, "run_times": {"this_property": ["Our DFT code, r²SCAN single point (8 atoms, 75 k-points): 5 s on 4 vCPUs (Intel Xeon 6975P-C).", "Our DFT code, HSE06 single point with band energies (8 atoms, 75 k-points, bands at 2 k-points): 33 s on 16 vCPUs (AMD EPYC).", "Our DFT code, r²SCAN single point with band energies (8 atoms, 147 k-points, bands at 4 k-points): 4 s on 4 vCPUs (Intel Xeon 6975P-C).", "Our DFT code, r²SCAN DFPT Γ-point phonons, permittivity and Born charges with their ground state (8 atoms, 5×5×5 k-mesh, further k-points of its own for the field's response): 32 s on 16 vCPUs (AMD EPYC).", "pydefect, finite-size charge corrections, 38 runs: 2 to 4 s each on 4 vCPUs, summing to 1.7 min.", "Its runs, timed or not, include those on the perfect crystal, and the semilocal search for the defect's structures."]}}